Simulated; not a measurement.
{"formula": "La2YMgTe5", "space_group": "Cmc2_1", "property": "band gap", "method": {"name": "HSE06, without phonons or spin–orbit coupling, but for the values that name the coupling", "program": "dft", "known_error": "In our tests HSE06 closed several narrow gaps, of up to 0.3 eV, and an optical one of 0.75 eV. A zero can also be false where the real crystal has a lower symmetry."}, "notes": ["The calculation keeps the crystal's symmetry, so it could miss a gap that needs orbitals or charges to order, or atoms to pair."], "values": {"band_gap_eV": 0.0, "band_gap_with_spin_orbit_eV": 0.0}, "structure": {"cell": {"a": 4.404, "b": 19.025, "c": 13.557}, "sites": [["La", "4a", 0, 0.1129, 0], ["La", "4a", 0, 0.1322, 0.375], ["Y", "4a", 0, 0.2027, 0.6697], ["Mg", "4a", 0, 0.4472, 0.2331], ["Te", "4a", 0, 0.047, 0.6184], ["Te", "4a", 0, 0.2861, 0.0133], ["Te", "4a", 0, 0.3116, 0.3306], ["Te", "4a", 0, 0.3622, 0.6829], ["Te", "4a", 0, 0.4945, 0.9124]], "relaxed_in": "r²SCAN+rVV10", "starting_structure": "a calculated one from the Alexandria database"}, "ground_state": {"method": "r²SCAN+rVV10", "program": "dft", "energy_above_hull_meV_per_atom": 38, "band_gap_eV": 0.0, "band_gap_with_spin_orbit_eV": 0.0, "magnetic_order": "none"}, "notes_on_the_results": {"notes": ["When HSE06 is made self-consistent with spin–orbit coupling, there is still no gap."]}, "run_times": {"this_property": ["HSE06 single point with band energies (18 atoms, 24 k-points, bands at 8 k-points): 72 s on 32 vCPUs (Intel Xeon).", "r²SCAN+SOC single point with band energies (18 atoms, 81 k-points, with a search for the band edges over many further k-points): 1.9 min on 16 vCPUs (Intel Xeon).", "HSE06+SOC single point with band energies (18 atoms, 24 k-points, bands at 3 k-points): 25 min on 8 vCPUs (Intel Xeon).", "r²SCAN single point (18 atoms, 20 k-points): 37 s on 4 vCPUs (Intel Xeon).", "r²SCAN single point (18 atoms, 180 k-points): 48 s on 16 vCPUs (Intel Xeon).", "r²SCAN single point with band energies (18 atoms, 80 k-points, bands at 99 k-points): 96 s on 16 vCPUs (Intel Xeon).", "Together these used 5.1 vCPU-hours."]}}